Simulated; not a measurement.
{"formula": "CuInHfTe2Se", "space_group": "Cmcm", "property": "spin–orbit splittings at the band edges", "method": {"name": "r²SCAN with spin–orbit coupling", "program": "dft", "known_error": "In our tests on 11 semiconductors with no atom heavier than tellurium, r²SCAN's split-off energies were typically 5% under the measured ones (in Carrier and Wei, arXiv:cond-mat/0403409), while its gaps are usually too narrow, and its spin splittings have had only one test against measurement (Sakano et al., arXiv:1205.3005)."}, "notes": ["The bands, and so the gap, were made self-consistent with spin–orbit coupling, with no atom moved.", "The crystal has an inversion, which with time reversal keeps every level twofold, so no band's spins are split.", "The remaining notes are on the crystal's structure and ground state.", "The ground state's two gaps alone don't show whether spin–orbit coupling has inverted the bands.", "r²SCAN+rVV10 puts Cu's and Ag's filled d levels too high, so such a compound's gap is typically 0.6 to 1.1 eV too narrow, and can close."], "caution": "Some of these results are doubtful; see the notes after them.", "structure": {"cell": {"a": 3.976, "b": 14.861, "c": 10.218}, "sites": [["Cu", "4c", 0, 0.4693, 0.25], ["In", "4c", 0, 0.7329, 0.25], ["Hf", "4a", 0, 0, 0], ["Te", "8f", 0, 0.363, 0.0514], ["Se", "4c", 0, 0.0638, 0.25]], "relaxed_in": "r²SCAN+rVV10", "starting_structure": "a calculated one from the Open Quantum Materials Database"}, "values": {"r²SCAN_gap_without_the_coupling_eV": 0.19, "r²SCAN_gap_with_the_coupling_eV": 0.14, "valence_top_at": "Γ", "conduction_bottom_at": "Γ", "valence_spin_splitting_meV": 0, "valence_spin_splitting_coefficient_α_eV_Å": 0, "conduction_spin_splitting_meV": 0, "conduction_spin_splitting_coefficient_α_eV_Å": 0}, "ground_state": {"method": "r²SCAN+rVV10", "program": "dft", "energy_above_hull_meV_per_atom": 87, "magnetic_order": "none"}, "notes_on_the_results": {"notes": ["In so narrow a gap the coupling may have inverted the bands, which this calculation doesn't check.", "Without the coupling, neither edge is a threefold level that lies clear of the other bands, so no split-off energy is given."]}, "run_times": {"this_property": ["r²SCAN single point, 2 runs (12 atoms): 9 s (48 k-points) and 18 s (144 k-points) on 4 vCPUs (AMD EPYC).", "r²SCAN single point with band energies (12 atoms, 96 k-points, bands at 99 k-points): 21 s on 16 vCPUs (AMD EPYC).", "r²SCAN single point with band energies (12 atoms, 96 k-points, bands at 18 k-points): 25 s on 4 vCPUs (AMD EPYC).", "r²SCAN+SOC single point with band energies (12 atoms, 81 k-points, with a search for the band edges over many further k-points): 23 s on 16 vCPUs (AMD EPYC).", "Together these used 15 vCPU-minutes."]}}